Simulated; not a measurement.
{"formula": "Sr2AgNpS5", "space_group": "Cmc2_1", "property": "magnetic ground state among collinear orders", "method": {"name": "r²SCAN", "program": "dft", "known_error": "On compounds of Ce, Yb and the actinides in our tests, it told rightly whether a magnet has a net moment or is an antiferromagnet in 29 of 41, and gave moments to 30 of 43 that have no magnetic order."}, "notes": ["The moments are spins alone, and a site's is that within a sphere whose radius is about 0.4 of its atom's shortest bond.", "A label such as S2 counts that element's sites, in the structure's order.", "The values with spin–orbit coupling rest on a further run, with no atom moved and the spins started along c. All the others leave it out. A small change in an actinide's spin doesn't show that the coupling matters little.", "A partly filled 5f shell has several states in r²SCAN, and a calculation can end in one that is up to 0.1 eV per atom above the lowest, with another gap and another ranking of the magnetic orders.", "The moments on neptunium are the spins alone, without the orbital moment, which opposes the spin and is usually as large or larger. The real moments on neptunium, and their order, may be quite different, or they may vanish.", "r²SCAN puts the filled 5f levels of neptunium too high and the empty ones too low, so the real gap may be much wider than r²SCAN's.", "With spin–orbit coupling a gap in r²SCAN is usually too narrow, so it needn't be nearer the real one than the gap without."], "caution": "Some of these results are doubtful; see the notes after them.", "values": {"magnetic_order": "antiferromagnetic", "kind_of_order_is_decided_in_this_method": true, "net_moment_μB_per_formula_unit": 0.0, "site_moments_μB": {"Ag": [0.07, -0.07], "Np": [2.47, -2.47], "S2": [0.13, -0.13], "S3": [0.09, -0.09], "S4": [0.08, -0.08], "S5": [0.18, -0.18]}, "with_spin_orbit": {"sizes_of_spin_moments_μB": {"Np": 2.24, "S": {"from": 0.01, "to": 0.16}}}, "without_it_on_the_same_k_points": {"sizes_of_spin_moments_μB": {"Np": 2.46, "S": {"from": 0.01, "to": 0.18}}}, "list_of_orders": [{"order": "the ground state's order (spins opposed in none of the Np–Np pairs at 4.07 Å, all at 6.75 Å and none at 8.83 Å)", "energy_meV_per_magnetic_atom": -4.2}, {"order": "spins opposed in none of the Np–Np pairs at 4.07 Å, half at 6.75 Å and none at 8.83 Å", "energy_meV_per_magnetic_atom": -2.2}, {"order": "spins opposed in none of the Np–Np pairs at 4.07 Å, none at 6.75 Å and all at 8.83 Å", "energy_meV_per_magnetic_atom": -1.5}, {"order": "spins opposed in none of the Np–Np pairs at 4.07 Å, half at 6.75 Å and all at 8.83 Å", "energy_meV_per_magnetic_atom": -1.5}, {"order": "parallel spins", "energy_meV_per_magnetic_atom": 0}, {"order": "spins opposed in all of the Np–Np pairs at 4.07 Å, half at 6.75 Å and half at 8.83 Å", "energy_meV_per_magnetic_atom": 23}]}, "structure": {"cell": {"a": 4.075, "b": 17.176, "c": 12.569}, "sites": [["Ag", "4a", 0, 0.0581, 0], ["Sr", "4a", 0, 0.3786, 0.129], ["Sr", "4a", 0, 0.3973, 0.7583], ["Np", "4a", 0, 0.2906, 0.4221], ["S", "4a", 0, 0.0036, 0.6754], ["S", "4a", 0, 0.1409, 0.4383], ["S", "4a", 0, 0.2036, 0.0642], ["S", "4a", 0, 0.218, 0.7807], ["S", "4a", 0, 0.4344, 0.385]], "relaxed_in": "r²SCAN", "starting_structure": "a calculated one from the Alexandria database"}, "ground_state": {"method": "r²SCAN", "program": "dft", "energy_above_hull_meV_per_atom": 69}, "notes_on_the_results": {"notes": ["By their coarse meshes of k-points, the list's energies can be several meV off.", "Spins are parallel out to 4.07 Å, and opposed in all of the Np–Np pairs at 6.75 Å and in none at 8.15 Å. The spins form alternating (001) layers, 6.3 Å apart.", "This is the lowest state found from eight collinear starts. The list's distances and energies, per Np, are from rougher runs with fewer k-points, on the structure relaxed from parallel spins. With the full k-points, and relaxed only where that promised a gain, this state lies 4.2 meV per Np below parallel spins. Relaxing this order promised next to no gain, so its structure is the one to which the parallel start relaxed. The list leaves out further states, from −1.3 up."]}}